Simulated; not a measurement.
{"formula": "CsLiHfF6", "space_group": "P-31c", "property": "spin–orbit splittings at the band edges", "method": {"name": "r²SCAN with spin–orbit coupling", "program": "dft", "known_error": "In our tests on 11 semiconductors with no atom heavier than tellurium, r²SCAN's split-off energies were typically 5% under the measured ones (in Carrier and Wei, arXiv:cond-mat/0403409), while its gaps are usually too narrow, and its spin splittings have had only one test against measurement (Sakano et al., arXiv:1205.3005)."}, "notes": ["The bands, and so the gap, were made self-consistent with spin–orbit coupling, with no atom moved.", "The crystal has an inversion, which with time reversal keeps every level twofold, so no band's spins are split.", "The remaining notes are on the crystal's structure and ground state.", "The gap of a halide in r²SCAN is typically 25 to 35% too narrow, by our tests."], "values": {"r²SCAN_gap_without_the_coupling_eV": 7.92, "r²SCAN_gap_with_the_coupling_eV": 7.89, "valence_top_at": "Γ", "conduction_bottom_at": "Γ", "valence_spin_splitting_meV": 0, "valence_spin_splitting_coefficient_α_eV_Å": 0, "conduction_spin_splitting_meV": 0, "conduction_spin_splitting_coefficient_α_eV_Å": 0}, "structure": {"cell": {"a": 5.429, "c": 13.047}, "sites": [["Cs", "2b", 0, 0, 0], ["Li", "2c", "1/3", "2/3", 0.25], ["Hf", "2d", "2/3", "1/3", 0.25], ["F", "12i", 0.0061, 0.3936, 0.6628]], "relaxed_in": "r²SCAN", "starting_structure": "a calculated one from the Alexandria database"}, "ground_state": {"method": "r²SCAN", "program": "dft", "energy_above_hull_meV_per_atom": 33, "magnetic_order": "none"}, "notes_on_the_results": {"notes": ["Without the coupling, neither edge is a threefold level that lies clear of the other bands, so no split-off energy is given."]}, "run_times": {"this_property": ["r²SCAN+SOC single point with band energies (18 atoms, 48 k-points, with a search for the band edges over many further k-points): 10 s on 16 vCPUs (AMD EPYC)."]}}